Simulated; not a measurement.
{"formula": "MnZrSnO6", "space_group": "P4_2nm", "property": "orbital make-up of the electronic states", "method": {"name": "r²SCAN+U (U = 1.7 eV on Mn), with Löwdin's projections of the states", "program": "our DFT code", "known_error": "In our tests on eleven compounds of Cr to Ni, VASP's U, which acts on other orbitals than our DFT code's, gave the d states 1 to 9 points more of the valence edge, in one made the lowest empty state another band's, and moved the d states' centre up by up to 0.4 eV and the anion's p down by up to 0.6 in the five where those were compared, while another choice of orbitals often changes a share by 10 to 60% of itself."}, "notes": ["Our DFT code projects the states on free atoms' orbitals, made orthogonal by Löwdin's method, and our own script averages over energy, so counts and shares are approximate.", "A shell's centre is the mean energy of the middle 80% of its filled states, over all its element's atoms, and its marks are the means around their 10% and 90% points. Its count includes its share of the bonds, so a formally empty shell has one too.", "What a shell has below the lowest energy that is counted, as in the 2s bands of N, O and F, is left out, so its count can be short.", "Energies are from the valence-band top, and states are counted down to −12 eV, or −17 for Sn 5s. A shell may have gaps between its marks, so its centre is a mean and needn't be a level. Weight in a distant band can pull a mark far out, and the centre too.", "The U lowers the filled states of the shell that it acts on and raises the empty ones, so these figures depend on its size.", "The shares of the highest filled and the lowest empty state are means over any states that are degenerate with them. Those within 0.3 eV can differ, since a flatter band nearby can outweigh that state.", "The rest of the states lies in shells that aren't named, such as most elements' outer s, or in no orbital, as between the atoms. Most metals' empty p shells aren't projected on, so their neighbours' counts and shares take in part of that weight.", "These states are calculated without spin–orbit coupling, which would split Sn 5p.", "The remaining notes are on the crystal's structure and ground state.", "In our tests on oxides, the gap in r²SCAN with a U missed measured ones by 0.5 eV on average, and was about as often too wide as too narrow.", "r²SCAN+U can choose the wrong magnetic order, or give one to a crystal that really has none."], "values": {"filled_shells": {"Mn 3d": {"electrons_per_atom": 4.7, "centre_eV": -4.15, "lower_mark_eV": -5.7, "upper_mark_eV": -1.6}, "Zr 4d": {"electrons_per_atom": 1.7, "centre_eV": -3.53, "lower_mark_eV": -5.8, "upper_mark_eV": -1.5}, "Sn 5s": {"electrons_per_atom": 0.6, "centre_eV": -6.8, "lower_mark_eV": -7.3, "upper_mark_eV": -4.0}, "Sn 5p": {"electrons_per_atom": 0.8, "centre_eV": -4.29, "lower_mark_eV": -5.7, "upper_mark_eV": -2.1}, "O 2p": {"electrons_per_atom": 5.0, "centre_eV": -2.66, "lower_mark_eV": -5.3, "upper_mark_eV": -0.8}}, "shares_within_0.3_eV_of_the_valence_band_top_percent": {"O 2p": 98, "the rest": 1}, "shares_within_0.3_eV_of_the_conduction_band_bottom_percent": {"Mn 3d": 51, "O 2p": 30, "Zr 4d": 8, "Sn 5s": 1, "Sn 5p": 1, "the rest": 9}, "shares_of_the_highest_filled_state_percent": {"O 2p": 99}, "shares_of_the_lowest_empty_state_percent": {"Mn 3d": 51, "O 2p": 27, "Zr 4d": 11, "Sn 5s": 1, "Sn 5p": 1, "the rest": 9}}, "structure": {"cell": {"a": 4.69, "c": 9.326}, "sites": [["Mn", "2a", 0, 0, 0], ["Zr", "2a", 0, 0, 0.3327], ["Sn", "2a", 0, 0, 0.6655], ["O", "4c", 0.1855, 0.1855, 0.8429], ["O", "4c", 0.1898, 0.1898, 0.155], ["O", "4c", 0.2102, 0.2102, 0.5006]], "relaxed_in": "r²SCAN+U (U = 1.7 eV on Mn)", "starting_structure": "a calculated one from the Alexandria database"}, "ground_state": {"method": "r²SCAN+U", "program": "our DFT code", "energy_above_hull_meV_per_atom": 84, "magnetic_order": "antiferromagnetic"}, "run_times": {"this_property": ["Our DFT code, r²SCAN+U single point with density of states (36 atoms, 4×4×4 k-mesh, 9×9×9 k-mesh for the density of states, spin-polarised): 2.6 min on 16 vCPUs (AMD EPYC)."]}}